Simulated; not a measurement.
{"formula": "TiTa2Nb3", "space_group": "C2/m", "property": "orbital make-up of the electronic states", "method": {"name": "r²SCAN, with Löwdin's projections of the states", "program": "our DFT code", "known_error": "In our tests on 61 crystals, our DFT code and VASP agreed within 0.05 eV on a centre and 1 point on a share nine times in ten, but another choice of orbitals often changes a share by 10 to 60% of itself, and typically moves a centre by 0.1 eV, or by 0.3 for an early metal's d and 0.7 for a metal's p."}, "notes": ["Our DFT code projects the states on free atoms' orbitals, made orthogonal by Löwdin's method, and our own script averages over energy, so counts and shares are approximate.", "A shell's centre is the mean energy of the middle 80% of its filled states, over all its element's atoms, and its marks are the means around their 10% and 90% points. Its count includes its share of the bonds, so a formally empty shell has one too.", "Energies are from the Fermi level, and states are counted down to −17 eV. A shell may have gaps between its marks, so its centre is a mean and needn't be a level. Weight in a distant band can pull a mark far out, and the centre too.", "Densities of states are of both spins, and are converged to about 5%, except beside narrow peaks and in dips. Those at the Fermi level are averaged over about 0.1 eV, so beside a steep edge they take in its tail.", "The rest of the states lies in shells that aren't named, such as most elements' outer s, or in no orbital, as between the atoms. Most metals' empty p shells aren't projected on, so their neighbours' counts and shares take in part of that weight.", "These states are calculated without spin–orbit coupling, which would split Ta 5d."], "values": {"filled_shells": {"Ti 3d": {"electrons_per_atom": 2.8, "centre_eV": -1.24, "lower_mark_eV": -3.1, "upper_mark_eV": -0.2}, "Ta 5d": {"electrons_per_atom": 4.0, "centre_eV": -1.63, "lower_mark_eV": -3.3, "upper_mark_eV": -0.3}, "Nb 4d": {"electrons_per_atom": 4.3, "centre_eV": -1.67, "lower_mark_eV": -3.4, "upper_mark_eV": -0.3}}, "states_at_the_fermi_level_per_eV_per_atom": 1.49, "mean_states_per_eV_per_atom_in_ranges_from_the_fermi_level": {"−1.5 to 0 eV": 1.56, "−0.3 to 0 eV": 1.59, "0 to 0.3 eV": 1.28, "0 to 1.5 eV": 0.73}, "shares_at_the_fermi_level_percent": {"Nb 4d": 39, "Ta 5d": 27, "Ti 3d": 19, "the rest": 15}, "states_at_the_fermi_level_per_eV_per_atom_of_its_element": {"Ti 3d": 1.72, "Ta 5d": 1.22, "Nb 4d": 1.16}}, "structure": {"cell": {"a": 13.957, "b": 4.652, "c": 8.079, "beta": 125.28}, "sites": [["Ti", "4i", 0.1269, 0, 0.1275], ["Ta", "4i", 0.211, 0, 0.8747], ["Ta", "4i", 0.4616, 0, 0.1289], ["Nb", "4i", 0.0411, 0, 0.374], ["Nb", "4i", 0.2902, 0, 0.6199], ["Nb", "4i", 0.3759, 0, 0.3768]], "relaxed_in": "r²SCAN", "starting_structure": "a calculated one from the Alexandria database"}, "ground_state": {"method": "r²SCAN", "program": "our DFT code", "energy_above_hull_meV_per_atom": 27, "magnetic_order": "none"}, "notes_on_the_results": {"notes": ["Within 1.5 eV of the Fermi level the density of states, per eV and atom and averaged over about 0.1 eV, is highest (1.84) at −1.35 eV. It stays above half of that from −1.63 to +0.58 eV, which reaches beyond those 1.5 eV. Within 1.5 eV of the Fermi level it is lowest (0.37) at +1.40 eV."]}, "run_times": {"this_property": ["Our DFT code, r²SCAN single point with density of states (12 atoms, 9×9×9 k-mesh, 16×16×16 k-mesh for the density of states): 2.4 min on 16 vCPUs (AMD EPYC)."]}}